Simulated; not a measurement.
{"formula": "Sr3Ti2O7", "space_group": "I4/mmm", "property": "point defect", "of": {"defect": "interstitial H"}, "method": {"name": "r²SCAN supercell at one k-point, searched from several starting structures in PBEsol, corrected for its size, and set against HSE06's band edges, with the energies of the states that are stable or nearly so from a larger supercell of 240 atoms", "program": "VASP 6.6.1, with our DFT code for the band edges and the permittivity, and pydefect 0.10.1 for the correction", "known_error": "Hydrogen's levels were 0.07 eV from measured ones on average in eight semiconductors, though in wide gaps it came out deep where a shallow state is also seen; formation energies were 0.5 eV off for Schottky and Frenkel pairs, nearly all in halides, and a like calculation of neutral oxygen vacancies was 0.8 eV off; those tests had no larger supercell."}, "notes": ["Charges from +1 to −1 were calculated, in a supercell of 108 atoms whose images lie 11.7 Å apart. There, at one mean-value k-point, away from Γ, VASP relaxed 17 defect structures with PBEsol, and then, with r²SCAN, the best at each charge that the defect held. A relaxation stops, often at its first step in the second functional, once it is predicted to gain under 4 meV more in the first or 8 meV in the second, and that gain is counted. One that runs out of steps may have up to 50 meV left. The size correction (after Kumagai and Oba) uses a static permittivity of 28 to 183 by axis.", "The remaining notes are on the crystal's structure and ground state.", "The gap in r²SCAN is typically 20 to 30% too narrow, by our tests."], "values": {"host_band_gap_eV": 3.44, "stable_charges": [1, -1], "transition_levels": [{"charges": "+1/-1", "above_valence_band_eV": 3.27, "below_conduction_band_eV": 0.16}], "formation_energy_with_fermi_level_at_valence_band_top_eV": {"+1": -1.54, "-1": 5.01}, "formation_energy_with_fermi_level_in_mid_gap_eV": 0.18, "growth_for_these_energies": {"favours_the_defect": "most", "chemical_potentials_from_elements_at_0_K_eV": {"H": -0.71}, "in_equilibrium_with": ["H₂ gas at 1000 K and 1 bar"]}}, "structure": {"cell": {"a": 3.902, "c": 20.343}, "sites": [["Sr", "2a", 0, 0, 0], ["Sr", "4e", 0, 0, 0.1843], ["Ti", "4e", 0, 0, 0.4024], ["O", "2b", 0, 0, 0.5], ["O", "4e", 0, 0, 0.3064], ["O", "8g", 0, 0.5, 0.0961]], "relaxed_in": "r²SCAN", "starting_structure": "a measured one from the Crystallography Open Database"}, "ground_state": {"method": "r²SCAN", "program": "our DFT code", "energy_above_hull_meV_per_atom": 0, "magnetic_order": "none"}, "notes_on_the_results": {"notes": ["Aligned by the mean electrostatic potential, HSE06's valence-band top lies 0.71 eV below r²SCAN's, and its conduction-band bottom 0.41 eV above r²SCAN's, whose gap is 2.33 eV with the supercell's settings. Unless it is said below, a deep level stays put while those edges move, so its depth changes by that edge's shift.", "With r²SCAN, VASP also relaxed the states that are stable or nearly so in a larger supercell, of 240 atoms whose images lie 15.3 Å apart, and corrected them likewise. That changed their energies by 0.00 eV at +1, −0.01 eV at 0 and −0.04 eV at −1. The results include those changes, while the structures and any other state's energy are the first cell's. Counting from the valence-band top, the first cell alone gave (+1/−1) at 3.30 eV.", "The level (+1/−1) takes more than one electron at once (negative U), and there the charge 0 lies 0.16 eV higher by a hydrogen-like estimate.", "At a charge of +1, it has 1 O at 0.96 Å. At a charge of −1, it has 4 Sr at 2.32 Å and 4 O at 2.55 Å.", "H₂ is taken as no richer than at 1000 K and 1 bar, and all else is at 0 K. Steam and hydrogen's other gaseous compounds are counted only as solids at 0 K, so in a crystal that hydrogen reduces easily the true formation energy is higher. With the Fermi level less than 1.54 eV above the valence-band top its energy is below zero, so it would form until it had pushed the Fermi level back.", "The level (+1/−1) lies inside r²SCAN's own conduction band, and would leave the gap if it moved with that edge to HSE06's. Only its likeliest places were calculated, so a lower one may have been missed. Only the nearest neighbours are listed, so longer bonds may be left out. In such a compound of Ti, HSE06's gap may be too wide as well as too narrow, and the levels' depths err with it. The edges' error also passes into the formation energies of charged states, and of those with a shallow or localised carrier."]}, "run_times": {"this_property": ["Our DFT code, r²SCAN single point (12 atoms, 64 k-points): 7 s on 4 vCPUs (AMD EPYC).", "Our DFT code, HSE06 single point with band energies (12 atoms, 64 k-points, bands at 4 k-points): 12 min on 16 vCPUs (AMD EPYC).", "Our DFT code, r²SCAN single point with band energies (12 atoms, 144 k-points, bands at 4 k-points): 9 s on 4 vCPUs (AMD EPYC).", "Our DFT code, r²SCAN DFPT Γ-point phonons, permittivity and Born charges with their ground state (12 atoms, 100 k-points, further k-points of its own for the field's response): 16 s on 16 vCPUs (AMD EPYC).", "pydefect, finite-size charge corrections, 20 runs: 2 to 4 s each on 4 vCPUs, summing to 58 s.", "Its runs, timed or not, include those on the perfect crystal, and any on an element, but not those behind its hull of competing phases."]}}